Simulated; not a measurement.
{"formula": "Ca5Ag2Bi5", "space_group": "C2/m", "property": "orbital make-up of the electronic states", "method": {"name": "r²SCAN+rVV10, with Löwdin's projections of the states", "program": "our DFT code", "known_error": "In our tests on 61 crystals, our DFT code and VASP agreed within 0.05 eV on a centre and 1 point on a share nine times in ten, but another choice of orbitals often changes a share by 10 to 60% of itself, and typically moves a centre by 0.1 eV, or by 0.3 for an early metal's d and 0.7 for a metal's p."}, "notes": ["Our DFT code projects the states on free atoms' orbitals, made orthogonal by Löwdin's method, and our own script averages over energy, so counts and shares are approximate.", "A shell's centre is the mean energy of the middle 80% of its filled states, over all its element's atoms, and its marks are the means around their 10% and 90% points. Its count includes its share of the bonds, so a formally empty shell has one too.", "Energies are from the Fermi level, and states are counted down to −12 eV, or −17 for Bi 6s and Bi 6p. A shell may have gaps between its marks, so its centre is a mean and needn't be a level. Weight in a distant band can pull a mark far out, and the centre too.", "Densities of states are of both spins, and are converged to about 5%, except beside narrow peaks and in dips. Those at the Fermi level are averaged over about 0.1 eV, so beside a steep edge they take in its tail.", "The rest of the states lies in shells that aren't named, such as most elements' outer s, or in no orbital, as between the atoms. Most metals' empty p shells aren't projected on, so their neighbours' counts and shares take in part of that weight.", "The empty d shell of Ca is projected on for the shares, and not for the counts.", "The d shell of Ca is wide enough to take in part of the neighbours' states, so its weight at the Fermi level can be too high.", "These states are calculated without spin–orbit coupling, which would split Bi 6p."], "structure": {"cell": {"a": 16.623, "b": 4.64, "c": 11.731, "beta": 129.34}, "sites": [["Ca", "2a", 0, 0, 0], ["Ca", "4i", 0.1058, 0, 0.4071], ["Ca", "4i", 0.1847, 0, 0.8146], ["Ag", "4i", 0.3675, 0, 0.7927], ["Bi", "2d", 0, 0.5, 0.5], ["Bi", "4i", 0.2581, 0, 0.3293], ["Bi", "4i", 0.4285, 0, 0.1256]], "relaxed_in": "r²SCAN+rVV10", "starting_structure": "a calculated one from the Alexandria database"}, "values": {"filled_shells": {"Ag 4d": {"electrons_per_atom": 9.9, "centre_eV": -5.31, "lower_mark_eV": -5.6, "upper_mark_eV": -4.5}, "Bi 6s": {"electrons_per_atom": 1.8, "centre_eV": -11.01, "lower_mark_eV": -12.0, "upper_mark_eV": -8.0}, "Bi 6p": {"electrons_per_atom": 4.4, "centre_eV": -2.4, "lower_mark_eV": -4.7, "upper_mark_eV": -0.9}}, "states_at_the_fermi_level_per_eV_per_atom": 0.28, "mean_states_per_eV_per_atom_in_ranges_from_the_fermi_level": {"−1.5 to 0 eV": 0.42, "−0.3 to 0 eV": 0.26, "0 to 0.3 eV": 0.21, "0 to 1.5 eV": 0.33}, "shares_at_the_fermi_level_percent": {"Bi 6p": 55, "Ca 3d": 31, "Ag 4d": 2, "Bi 6s": 2, "the rest": 10}, "states_at_the_fermi_level_per_eV_per_atom_of_its_element": {"Ca 3d": 0.21, "Ag 4d": 0.039, "Bi 6s": 0.01, "Bi 6p": 0.37}}, "ground_state": {"method": "r²SCAN+rVV10", "program": "our DFT code", "energy_above_hull_meV_per_atom": 53, "magnetic_order": "none"}, "notes_on_the_results": {"notes": ["Within 1.5 eV of the Fermi level the density of states, per eV and atom and averaged over about 0.1 eV, is highest (0.87) at −1.40 eV. Within 1.5 eV of the Fermi level it is lowest (0.12) at +0.40 eV."]}, "run_times": {"this_property": ["Our DFT code, r²SCAN+rVV10 single point with density of states, 2 runs (12 atoms, 8×8×8 k-mesh, 15×15×15 k-mesh for the density of states): 4.5 to 5.5 min each on 16 vCPUs (Intel Xeon).", "Of these, the runs added for the analysis of the shells (methods run: r²SCAN+rVV10) used 88 vCPU-minutes.", "Of these, the runs added for the analysis of the Fermi level (methods run: r²SCAN+rVV10) used 72 vCPU-minutes.", "A calculation may also rest on runs that weren't added for it."]}}